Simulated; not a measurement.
{"formula": "Ag8GeS6", "space_group": "Pna2_1", "property": "relaxed structure and ground state", "method": {"name": "vdW-DF3-opt2", "program": "VASP 6.6.1", "in_general": "The crystal is relaxed with density functional theory in VASP, a plane-wave PAW code, using vdW-DF3-opt2, a nonlocal van der Waals functional, with spin. DFT starts from a learned potential's guess (PET-MAD or PET-OMat) where that lies near the starting structure, and from the starting structure too where the guess goes far. A few collinear magnetic orders are tried wherever a moment survives, and the relaxation keeps the starting symmetry unless such an order lowers it. All this is at 0 K, for perfectly ordered crystals, without zero-point energy, spin–orbit coupling or a Hubbard U. VASP gives the energies, forces and stresses, and our own optimiser moves the atoms and the cell, with the stress corrected for the finite cutoff."}, "structure": {"cell": {"a": 15.118, "b": 7.428, "c": 10.565}, "sites": [["Ag", "4a", 0.0129, 0.0221, 0], ["Ag", "4a", 0.0592, 0.2377, 0.2218], ["Ag", "4a", 0.0683, 0.5846, 0.8967], ["Ag", "4a", 0.0926, 0.6122, 0.5832], ["Ag", "4a", 0.1341, 0.2789, 0.7541], ["Ag", "4a", 0.2203, 0.0129, 0.9665], ["Ag", "4a", 0.2316, 0.8823, 0.5674], ["Ag", "4a", 0.2417, 0.646, 0.7873], ["Ge", "4a", 0.1231, 0.7338, 0.2337], ["S", "4a", 0.0026, 0.7264, 0.1109], ["S", "4a", 0.1148, 0.8434, 0.7513], ["S", "4a", 0.1173, 0.2809, -0.0097], ["S", "4a", 0.1222, 0.495, 0.3635], ["S", "4a", 0.1283, 0.9784, 0.3595], ["S", "4a", 0.2408, 0.7325, 0.106]], "relaxed_in": "vdW-DF3-opt2", "starting_structure": "a measured one from the Crystallography Open Database", "before_relaxation": {"space_group": "Pna2_1", "cell": {"a": 15.149, "b": 7.476, "c": 10.589}, "sites": [["Ag", "4a", 0.0169, 0.0104, 0], ["Ag", "4a", 0.0622, 0.2257, 0.2348], ["Ag", "4a", 0.0677, 0.5617, 0.9165], ["Ag", "4a", 0.0813, 0.5908, 0.5939], ["Ag", "4a", 0.127, 0.2231, 0.7741], ["Ag", "4a", 0.2237, 0, 0.9797], ["Ag", "4a", 0.2273, 0.8842, 0.5822], ["Ag", "4a", 0.2412, 0.6277, 0.8034], ["Ge", "4a", 0.1243, 0.7285, 0.2495], ["S", "4a", 0.0046, 0.73, 0.1295], ["S", "4a", 0.1136, 0.8131, 0.763], ["S", "4a", 0.1224, 0.2668, 0.009], ["S", "4a", 0.1225, 0.49, 0.3725], ["S", "4a", 0.1274, 0.9684, 0.3741], ["S", "4a", 0.2418, 0.7335, 0.1275]]}}, "values": {"volume_Å3_per_atom": 19.77, "density_g_per_cm3": 6.31, "formation_energy_eV_per_atom": -0.15, "band_gap_eV": 0.51, "least_direct_gap_eV": 0.51, "magnetic_order": "none"}, "measured": ["Measured at an unlisted temperature: a = 15.149 Å, b = 7.476 Å and c = 10.589 Å (Eulenberger, Monatshefte für Chemie - Chemical Monthly, 1977; COD 9009692). The relaxed volume is 1.1% smaller. In the measured cell, the relaxed fractional coordinates put the farthest atom 0.43 Å from its measured place. One Ag atom's 3 nearest Ag in the measured crystal lie at a mean of 3.10 Å, and in the relaxed one the same atoms lie at a mean of 2.95 Å. Either the calculation or the measurement may be at fault, since published coordinates are often much less sure than the cell."], "notes_on_the_results": {"notes": ["Relaxed Ag₈GeS₆: space group Pna2_1, 60 atoms in the primitive cell, 19.77 Å³ per atom, 6.31 g/cm³", "Neighbours: Ag1 has 4 S (2 at 2.49, 1 at 2.60 and 1 at 3.32 Å) and 3 Ag (1 at 2.92, 1 at 3.16 and 1 at 3.27 Å) [AgS₄, with angles of 86 to 138°; 1 more S at 3.43 Å]. Ag2 has 4 S at 2.61 to 2.72 Å and 4 Ag at 2.92 to 3.16 Å. Ag3 has 4 S at 2.56 to 2.96 Å and 3 Ag (2 at 2.90 and 1 at 2.98 Å) [AgS₄, with angles of 80 to 144°]. Ag4 has 3 S (1 at 2.49, 1 at 2.52 and 1 at 2.91 Å, the nearest two 151° apart) and 5 Ag at 2.91 to 3.17 Å [1 more S at 3.41 Å]. Ag5 has 4 S (3 at 2.48 to 2.56 and 1 at 3.25 Å) and 4 Ag at 2.90 to 3.26 Å. Ag6 has 4 S (3 at 2.54 to 2.62 and 1 at 3.05 Å) and 5 Ag at 3.03 to 3.33 Å. Ag7 has 4 S at 2.54 to 2.79 Å and 3 Ag (1 at 2.91, 1 at 2.92 and 1 at 3.03 Å) [AgS₄, with angles of 88 to 144°]. Ag8 has 2 S at 2.44 and 2.45 Å (170° apart) and 5 Ag at 2.90 to 3.19 Å. Ge has 4 S (1 at 2.23, 2 at 2.24 and 1 at 2.25 Å) [GeS₄ tetrahedron, angles 106 to 113°]. S1 and S5 have 1 Ge at 2.24 to 2.25 Å and 4 Ag at 2.45 to 2.91 Å. S2 has 8 Ag (5 at 2.44 to 2.72 and 3 at 3.05 to 3.32 Å). S3 has 6 Ag at 2.49 to 2.62 Å. S4 has 1 Ge at 2.24 Å and 4 Ag (3 at 2.52 to 2.62 and 1 at 2.96 Å). S6 has 1 Ge at 2.23 Å and 3 Ag (1 at 2.48, 1 at 2.57 and 1 at 2.67 Å). The shortest Ag–Ge distance is 3.67 Å.", "DFT ends in this structure both from the starting structure and from a learned potential's guess.", "Formation energy: −0.150 eV per atom, from fcc Ag (space group Fm-3m), Ge (space group Fd-3m) and orthorhombic S₈ (space group Fddd).", "Magnetism: no moments survive from a start with parallel spins.", "Band gap (vdW-DF3-opt2): 0.51 eV, direct, at Γ."]}, "run_times": {"this_calculation": ["The learned potential PET-MAD, first guess at the structure, which DFT may not use (60 atoms): 21 s on 4 vCPUs (AMD EPYC).", "VASP, vdW-DF3-opt2 single point, 5 runs (60 atoms): from 10 min (4 k-points, spin-polarised, light settings) to 35 min (32 k-points) on 32 vCPUs, summing to 1.8 h.", "The learned potential PET-OMat, finite-difference Hessian to precondition DFT's relaxation, 2 runs (60 atoms): 17 to 24 s each on 4 vCPUs (AMD EPYC).", "VASP, vdW-DF3-opt2 relaxation, 2 runs (60 atoms): 76 min (4 k-points, 10 steps) and 79 min (12 k-points, 6 steps) on 32 vCPUs (AMD EPYC).", "VASP, vdW-DF3-opt2 single point with band energies (60 atoms, 16 k-points, bands at 72 k-points): 2.4 h on 32 vCPUs (AMD EPYC).", "Together these used 216 vCPU-hours."]}}